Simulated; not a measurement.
{"series": "A molecule breaks one of a surface atom's bonds (the proton's relay: none; the surface: α-quartz SiO₂(0001) with 9.7 geminal silanols per nm²; the site: 1; the bond: to *O (a back bond); the atom's end groups: (OH)₂; the atom's bonds to the solid: 2)", "what_changes": "the etchant", "about": "These values are gathered from the members' own records, and the series may have further members that aren't given here. A pair of members is compared in the methods that have both. The methods disagree on it if two put it in opposite orders, each by more than any stated margin, and it's otherwise too close to tell if one is within that margin. Signs are counted likewise. A percentage is null where the mean size is within the margin. Agreement between methods doesn't show that they're right.", "quantities": [{"quantity": "the barrier from the lowest earlier minimum on the surface to the saddle, in eV", "methods_and_checks": ["Plane-wave PAW DFT on slabs in the DFT code, with no zero-point terms. A learned potential proposed the structures, r²SCAN+rVV10 converged them, and any other method is a single point on those. Where 17 saddles from the same search were set against experiments, mostly for small molecules on silicon and metals, r²SCAN+rVV10's energy from the gas was off by 0.38 eV on average (70% of their mean size), and too low in 16. Against seven measured activation energies of eliminations from silanes, halodisilanes and germanes in the gas, r²SCAN+rVV10 with zero-point terms was off by 0.18 eV on average (8%), and missed our mark on the changes between like reactions (0.28 eV off, or about 100% of their mean size). On those molecules ωB97M-V (7%) and CCSD(T) (5%) met our marks. The highest step of one atom's removal didn't predict the measured activation energies of eight whole etches of Si and SiO₂, and missed our mark. Three of those, all by halogens or their atoms, had a stage for which no path to a stable product was found, and the other five were off by 0.8 eV on average (about 80%). RPBE has no dispersion term, so can put a state that dispersion binds, as it does a large adsorbed molecule, far too high. The methods' agreement is therefore also counted without it. A value “on a cluster” is a hybrid's on the slab, corrected to the named method on a cluster that is cut from it, and so isn't independent of that hybrid's."], "members": [{"member": "HCl", "r²SCAN+rVV10": 1.71, "CCSD(T) on a cluster": 1.85, "HSE06-D3(BJ)": 1.75, "rev-vdW-DF2": 1.72, "RPBE": 1.96, "ωB97M-V": 1.72}, {"member": "HF", "r²SCAN+rVV10": 1.56, "CCSD(T) on a cluster": 1.68, "HSE06-D3(BJ)": 1.71, "rev-vdW-DF2": 1.6, "RPBE": 1.74, "ωB97M-V": 1.59}, {"member": "H₂O", "r²SCAN+rVV10": 1.89, "CCSD(T) on a cluster": 2.01, "HSE06-D3(BJ)": 2.02, "rev-vdW-DF2": 1.91, "RPBE": 2.07, "ωB97M-V": 1.91}], "agreement": {"margin": 0.03, "all methods but CCSD(T) on a cluster and RPBE": {"on_each_member's_sign": {"agree": 3, "disagree": 0}, "on_each_pair's_order": {"agree": 3, "disagree": 0}}, "all methods": {"on_each_member's_sign": {"agree": 3, "disagree": 0}, "on_each_pair's_order": {"agree": 3, "disagree": 0}}, "HSE06-D3(BJ) against r²SCAN+rVV10": {"on_each_member's_sign": {"agree": 3, "disagree": 0}, "on_each_pair's_order": {"agree": 3, "disagree": 0}, "mean_difference": 0.107, "mean_absolute_difference_as_percent_of_the_mean_size": 6.2, "mean_absolute_difference_in_changes_between_members_as_percent_of_their_mean_size": 33.3}, "rev-vdW-DF2 against r²SCAN+rVV10": {"on_each_member's_sign": {"agree": 3, "disagree": 0}, "on_each_pair's_order": {"agree": 3, "disagree": 0}, "mean_difference": 0.0233, "mean_absolute_difference_as_percent_of_the_mean_size": 1.4, "mean_absolute_difference_in_changes_between_members_as_percent_of_their_mean_size": 9.1}, "ωB97M-V against r²SCAN+rVV10": {"on_each_member's_sign": {"agree": 3, "disagree": 0}, "on_each_pair's_order": {"agree": 3, "disagree": 0}, "mean_difference": 0.02, "mean_absolute_difference_as_percent_of_the_mean_size": 1.2, "mean_absolute_difference_in_changes_between_members_as_percent_of_their_mean_size": 6.1}, "CCSD(T) on a cluster against r²SCAN+rVV10": {"on_each_member's_sign": {"agree": 3, "disagree": 0}, "on_each_pair's_order": {"agree": 3, "disagree": 0}, "mean_difference": 0.127, "mean_absolute_difference_as_percent_of_the_mean_size": 7.4, "mean_absolute_difference_in_changes_between_members_as_percent_of_their_mean_size": 6.1}, "RPBE against r²SCAN+rVV10": {"on_each_member's_sign": {"agree": 3, "disagree": 0}, "on_each_pair's_order": {"agree": 3, "disagree": 0}, "mean_difference": 0.203, "mean_absolute_difference_as_percent_of_the_mean_size": 11.8, "mean_absolute_difference_in_changes_between_members_as_percent_of_their_mean_size": 21.2}}}, {"quantity": "the largest rise on the whole way from the reactants to the products, any desorption included, in eV", "methods_and_checks": ["Plane-wave PAW DFT on slabs in the DFT code, with no zero-point terms. A learned potential proposed the structures, r²SCAN+rVV10 converged them, and any other method is a single point on those. Where 17 saddles from the same search were set against experiments, mostly for small molecules on silicon and metals, r²SCAN+rVV10's energy from the gas was off by 0.38 eV on average (70% of their mean size), and too low in 16. Against seven measured activation energies of eliminations from silanes, halodisilanes and germanes in the gas, r²SCAN+rVV10 with zero-point terms was off by 0.18 eV on average (8%), and missed our mark on the changes between like reactions (0.28 eV off, or about 100% of their mean size). On those molecules ωB97M-V (7%) and CCSD(T) (5%) met our marks. The highest step of one atom's removal didn't predict the measured activation energies of eight whole etches of Si and SiO₂, and missed our mark. Three of those, all by halogens or their atoms, had a stage for which no path to a stable product was found, and the other five were off by 0.8 eV on average (about 80%). RPBE has no dispersion term, so can put a state that dispersion binds, as it does a large adsorbed molecule, far too high. The methods' agreement is therefore also counted without it. A value “on a cluster” is a hybrid's on the slab, corrected to the named method on a cluster that is cut from it, and so isn't independent of that hybrid's."], "members": [{"member": "HCl", "r²SCAN+rVV10": 1.71, "CCSD(T) on a cluster": 1.85, "HSE06-D3(BJ)": 1.75, "rev-vdW-DF2": 1.72, "RPBE": 2.03, "ωB97M-V": 1.72}, {"member": "HF", "r²SCAN+rVV10": 1.56, "CCSD(T) on a cluster": 1.68, "HSE06-D3(BJ)": 1.71, "rev-vdW-DF2": 1.6, "RPBE": 1.74, "ωB97M-V": 1.59}, {"member": "H₂O", "r²SCAN+rVV10": 1.89, "CCSD(T) on a cluster": 2.01, "HSE06-D3(BJ)": 2.02, "rev-vdW-DF2": 1.91, "RPBE": 2.07, "ωB97M-V": 1.91}], "agreement": {"margin": 0.03, "all methods but CCSD(T) on a cluster and RPBE": {"on_each_member's_sign": {"agree": 3, "disagree": 0}, "on_each_pair's_order": {"agree": 3, "disagree": 0}}, "all methods": {"on_each_member's_sign": {"agree": 3, "disagree": 0}, "on_each_pair's_order": {"agree": 3, "disagree": 0}}, "HSE06-D3(BJ) against r²SCAN+rVV10": {"on_each_member's_sign": {"agree": 3, "disagree": 0}, "on_each_pair's_order": {"agree": 3, "disagree": 0}, "mean_difference": 0.107, "mean_absolute_difference_as_percent_of_the_mean_size": 6.2, "mean_absolute_difference_in_changes_between_members_as_percent_of_their_mean_size": 33.3}, "rev-vdW-DF2 against r²SCAN+rVV10": {"on_each_member's_sign": {"agree": 3, "disagree": 0}, "on_each_pair's_order": {"agree": 3, "disagree": 0}, "mean_difference": 0.0233, "mean_absolute_difference_as_percent_of_the_mean_size": 1.4, "mean_absolute_difference_in_changes_between_members_as_percent_of_their_mean_size": 9.1}, "ωB97M-V against r²SCAN+rVV10": {"on_each_member's_sign": {"agree": 3, "disagree": 0}, "on_each_pair's_order": {"agree": 3, "disagree": 0}, "mean_difference": 0.02, "mean_absolute_difference_as_percent_of_the_mean_size": 1.2, "mean_absolute_difference_in_changes_between_members_as_percent_of_their_mean_size": 6.1}, "CCSD(T) on a cluster against r²SCAN+rVV10": {"on_each_member's_sign": {"agree": 3, "disagree": 0}, "on_each_pair's_order": {"agree": 3, "disagree": 0}, "mean_difference": 0.127, "mean_absolute_difference_as_percent_of_the_mean_size": 7.4, "mean_absolute_difference_in_changes_between_members_as_percent_of_their_mean_size": 6.1}, "RPBE against r²SCAN+rVV10": {"on_each_member's_sign": {"agree": 3, "disagree": 0}, "on_each_pair's_order": {"agree": 3, "disagree": 0}, "mean_difference": 0.227, "mean_absolute_difference_as_percent_of_the_mean_size": 13.2, "mean_absolute_difference_in_changes_between_members_as_percent_of_their_mean_size": 42.4}}}, {"quantity": "the saddle's energy from the gas, in eV", "methods_and_checks": ["Plane-wave PAW DFT on slabs in the DFT code, with no zero-point terms. A learned potential proposed the structures, r²SCAN+rVV10 converged them, and any other method is a single point on those. Where 17 saddles from the same search were set against experiments, mostly for small molecules on silicon and metals, r²SCAN+rVV10's energy from the gas was off by 0.38 eV on average (70% of their mean size), and too low in 16. Against seven measured activation energies of eliminations from silanes, halodisilanes and germanes in the gas, r²SCAN+rVV10 with zero-point terms was off by 0.18 eV on average (8%), and missed our mark on the changes between like reactions (0.28 eV off, or about 100% of their mean size). On those molecules ωB97M-V (7%) and CCSD(T) (5%) met our marks. The highest step of one atom's removal didn't predict the measured activation energies of eight whole etches of Si and SiO₂, and missed our mark. Three of those, all by halogens or their atoms, had a stage for which no path to a stable product was found, and the other five were off by 0.8 eV on average (about 80%). RPBE has no dispersion term, so can put a state that dispersion binds, as it does a large adsorbed molecule, far too high. The methods' agreement is therefore also counted without it. A value “on a cluster” is a hybrid's on the slab, corrected to the named method on a cluster that is cut from it, and so isn't independent of that hybrid's."], "members": [{"member": "HCl", "r²SCAN+rVV10": 1.43, "CCSD(T) on a cluster": 1.6, "HSE06-D3(BJ)": 1.5, "rev-vdW-DF2": 1.5, "RPBE": 2.03, "ωB97M-V": 1.46}, {"member": "HF", "r²SCAN+rVV10": 0.98, "CCSD(T) on a cluster": 1.24, "HSE06-D3(BJ)": 1.16, "rev-vdW-DF2": 1.05, "RPBE": 1.45, "ωB97M-V": 1.13}, {"member": "H₂O", "r²SCAN+rVV10": 1.36, "CCSD(T) on a cluster": 1.57, "HSE06-D3(BJ)": 1.5, "rev-vdW-DF2": 1.41, "RPBE": 1.85, "ωB97M-V": 1.47}], "agreement": {"margin": 0.03, "all methods but CCSD(T) on a cluster and RPBE": {"on_each_member's_sign": {"agree": 3, "disagree": 0}, "on_each_pair's_order": {"agree": 2, "disagree": 0, "too_close_to_tell": 1}}, "all methods": {"on_each_member's_sign": {"agree": 3, "disagree": 0}, "on_each_pair's_order": {"agree": 2, "disagree": 0, "too_close_to_tell": 1}}, "HSE06-D3(BJ) against r²SCAN+rVV10": {"on_each_member's_sign": {"agree": 3, "disagree": 0}, "on_each_pair's_order": {"agree": 2, "disagree": 0, "too_close_to_tell": 1}, "mean_difference": 0.13, "mean_absolute_difference_as_percent_of_the_mean_size": 10.3, "mean_absolute_difference_in_changes_between_members_as_percent_of_their_mean_size": 24.4}, "rev-vdW-DF2 against r²SCAN+rVV10": {"on_each_member's_sign": {"agree": 3, "disagree": 0}, "on_each_pair's_order": {"agree": 3, "disagree": 0}, "mean_difference": 0.0633, "mean_absolute_difference_as_percent_of_the_mean_size": 5.0, "mean_absolute_difference_in_changes_between_members_as_percent_of_their_mean_size": 4.4}, "ωB97M-V against r²SCAN+rVV10": {"on_each_member's_sign": {"agree": 3, "disagree": 0}, "on_each_pair's_order": {"agree": 2, "disagree": 0, "too_close_to_tell": 1}, "mean_difference": 0.0967, "mean_absolute_difference_as_percent_of_the_mean_size": 7.7, "mean_absolute_difference_in_changes_between_members_as_percent_of_their_mean_size": 26.7}, "CCSD(T) on a cluster against r²SCAN+rVV10": {"on_each_member's_sign": {"agree": 3, "disagree": 0}, "on_each_pair's_order": {"agree": 2, "disagree": 0, "too_close_to_tell": 1}, "mean_difference": 0.213, "mean_absolute_difference_as_percent_of_the_mean_size": 17.0, "mean_absolute_difference_in_changes_between_members_as_percent_of_their_mean_size": 20.0}, "RPBE against r²SCAN+rVV10": {"on_each_member's_sign": {"agree": 3, "disagree": 0}, "on_each_pair's_order": {"agree": 3, "disagree": 0}, "mean_difference": 0.52, "mean_absolute_difference_as_percent_of_the_mean_size": 41.4, "mean_absolute_difference_in_changes_between_members_as_percent_of_their_mean_size": 28.9}}}, {"quantity": "the adsorption energy, in eV", "methods_and_checks": ["Plane-wave PAW DFT on slabs in the DFT code, with no zero-point terms. A learned potential proposed the structures, r²SCAN+rVV10 converged them, and any other method is a single point on those. Where 17 saddles from the same search were set against experiments, mostly for small molecules on silicon and metals, r²SCAN+rVV10's energy from the gas was off by 0.38 eV on average (70% of their mean size), and too low in 16. Against seven measured activation energies of eliminations from silanes, halodisilanes and germanes in the gas, r²SCAN+rVV10 with zero-point terms was off by 0.18 eV on average (8%), and missed our mark on the changes between like reactions (0.28 eV off, or about 100% of their mean size). On those molecules ωB97M-V (7%) and CCSD(T) (5%) met our marks. The highest step of one atom's removal didn't predict the measured activation energies of eight whole etches of Si and SiO₂, and missed our mark. Three of those, all by halogens or their atoms, had a stage for which no path to a stable product was found, and the other five were off by 0.8 eV on average (about 80%). RPBE has no dispersion term, so can put a state that dispersion binds, as it does a large adsorbed molecule, far too high. The methods' agreement is therefore also counted without it. A value “on a cluster” is a hybrid's on the slab, corrected to the named method on a cluster that is cut from it, and so isn't independent of that hybrid's."], "members": [{"member": "HCl", "r²SCAN+rVV10": -0.29, "RPBE": 0.07, "ωB97M-V": -0.26}, {"member": "HF", "r²SCAN+rVV10": -0.58, "CCSD(T) on a cluster": -0.44, "HSE06-D3(BJ)": -0.55, "rev-vdW-DF2": -0.55, "RPBE": -0.29, "ωB97M-V": -0.46}, {"member": "H₂O", "r²SCAN+rVV10": -0.53, "CCSD(T) on a cluster": -0.44, "HSE06-D3(BJ)": -0.52, "rev-vdW-DF2": -0.5, "ωB97M-V": -0.44}]}, {"quantity": "the reaction energy, in eV", "methods_and_checks": ["Plane-wave PAW DFT on slabs in the DFT code, with no zero-point terms. A learned potential proposed the structures, r²SCAN+rVV10 converged them, and any other method is a single point on those. Where 17 saddles from the same search were set against experiments, mostly for small molecules on silicon and metals, r²SCAN+rVV10's energy from the gas was off by 0.38 eV on average (70% of their mean size), and too low in 16. Against seven measured activation energies of eliminations from silanes, halodisilanes and germanes in the gas, r²SCAN+rVV10 with zero-point terms was off by 0.18 eV on average (8%), and missed our mark on the changes between like reactions (0.28 eV off, or about 100% of their mean size). On those molecules ωB97M-V (7%) and CCSD(T) (5%) met our marks. The highest step of one atom's removal didn't predict the measured activation energies of eight whole etches of Si and SiO₂, and missed our mark. Three of those, all by halogens or their atoms, had a stage for which no path to a stable product was found, and the other five were off by 0.8 eV on average (about 80%). RPBE has no dispersion term, so can put a state that dispersion binds, as it does a large adsorbed molecule, far too high. The methods' agreement is therefore also counted without it. A value “on a cluster” is a hybrid's on the slab, corrected to the named method on a cluster that is cut from it, and so isn't independent of that hybrid's."], "members": [{"member": "HCl", "note": "It's to the lowest product found, which is at another bond or site than the path. The path's own is +0.94 eV in r²SCAN+rVV10.", "r²SCAN+rVV10": 0.33, "CCSD(T) on a cluster": 0.45, "HSE06-D3(BJ)": 0.4, "rev-vdW-DF2": 0.42, "RPBE": 0.74, "ωB97M-V": 0.36}, {"member": "HF", "note": "It's to the lowest product found, which is at another bond or site than the path. The path's own is -0.02 eV in r²SCAN+rVV10.", "r²SCAN+rVV10": -0.29, "CCSD(T) on a cluster": -0.17, "HSE06-D3(BJ)": -0.12, "rev-vdW-DF2": -0.15, "RPBE": 0.07, "ωB97M-V": -0.21}, {"member": "H₂O", "note": "It's to the lowest product found. The path's own is +0.23 eV in r²SCAN+rVV10.", "r²SCAN+rVV10": 0.05, "CCSD(T) on a cluster": 0.14, "HSE06-D3(BJ)": 0.19, "rev-vdW-DF2": 0.16, "RPBE": 0.5, "ωB97M-V": 0.1}], "agreement": {"margin": 0.03, "all methods but CCSD(T) on a cluster and RPBE": {"on_each_member's_sign": {"agree": 3, "disagree": 0}, "on_each_pair's_order": {"agree": 3, "disagree": 0}}, "all methods": {"on_each_member's_sign": {"agree": 2, "disagree": 1}, "on_each_pair's_order": {"agree": 3, "disagree": 0}}, "HSE06-D3(BJ) against r²SCAN+rVV10": {"on_each_member's_sign": {"agree": 3, "disagree": 0}, "on_each_pair's_order": {"agree": 3, "disagree": 0}, "mean_difference": 0.127, "mean_absolute_difference_as_percent_of_the_mean_size": 56.7, "mean_absolute_difference_in_changes_between_members_as_percent_of_their_mean_size": 16.1}, "rev-vdW-DF2 against r²SCAN+rVV10": {"on_each_member's_sign": {"agree": 3, "disagree": 0}, "on_each_pair's_order": {"agree": 3, "disagree": 0}, "mean_difference": 0.113, "mean_absolute_difference_as_percent_of_the_mean_size": 50.7, "mean_absolute_difference_in_changes_between_members_as_percent_of_their_mean_size": 8.1}, "ωB97M-V against r²SCAN+rVV10": {"on_each_member's_sign": {"agree": 3, "disagree": 0}, "on_each_pair's_order": {"agree": 3, "disagree": 0}, "mean_difference": 0.0533, "mean_absolute_difference_as_percent_of_the_mean_size": 23.9, "mean_absolute_difference_in_changes_between_members_as_percent_of_their_mean_size": 8.1}, "CCSD(T) on a cluster against r²SCAN+rVV10": {"on_each_member's_sign": {"agree": 3, "disagree": 0}, "on_each_pair's_order": {"agree": 3, "disagree": 0}, "mean_difference": 0.11, "mean_absolute_difference_as_percent_of_the_mean_size": 49.3, "mean_absolute_difference_in_changes_between_members_as_percent_of_their_mean_size": 4.8}, "RPBE against r²SCAN+rVV10": {"on_each_member's_sign": {"agree": 2, "disagree": 1}, "on_each_pair's_order": {"agree": 3, "disagree": 0}, "mean_difference": 0.407, "mean_absolute_difference_as_percent_of_the_mean_size": 182.1, "mean_absolute_difference_in_changes_between_members_as_percent_of_their_mean_size": 14.5}}}]}